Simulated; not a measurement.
{"material": "amorphous Si₆₂Zr₂₃B₁₅ oxide", "nominal_atomic_percent": {"B": 5.13, "O": 65.81, "Si": 21.2, "Zr": 7.86}, "how_its_cells_were_made": "The learned potential PET-MAD-S 1.6 cooled 6 melts of about 100 atoms (starting temperature 4200 to 4500 K) at 110 to 120 K/ps, with its pressure corrected to DFT's, to 45% of their starting temperature, and then to 300 K in a few ps. VASP, in r²SCAN+rVV10 without spin, then relaxed each glass's atoms and volume at 0 K. Springs kept the hot anions from pairing. So fast a quench leaves more disorder than a real glass has, and the composition may really crystallise or unmix.", "cell": "Number 1 of 6. One cell's values scatter about the glass's.", "atoms_in_the_cell": {"B": 6, "O": 67, "Si": 21, "Zr": 8}, "structure": {"method": "A learned potential's quench, last relaxed in r²SCAN+rVV10 by our DFT code.", "cubic_cell_side_angstrom": 11.399, "positions_angstrom": {"B": [[6.54, 6.22, 6.5], [6.89, 11.0, 7.38], [4.83, 5.86, 0.94], [6.96, 6.19, 10.89], [10.38, 4.92, 3.23], [3.28, 9.51, 5.33]], "O": [[10.12, 2.24, 6.35], [5.92, 10.94, 10.88], [6.16, 4.9, 6.36], [7.61, 3.55, 1.44], [10.97, 5.97, 3.9], [5.72, 5.92, 11.33], [4.25, 8.84, 9.82], [8.12, 9.89, 2.84], [2.62, 10.67, 5.06], [3.24, 10.99, 0.27], [9.08, 4.24, 8.41], [10.66, 3.69, 3.71], [2.38, 4.6, 8.9], [7.17, 1.11, 4.3], [2.71, 8.55, 6.11], [4.6, 1.09, 8.74], [1.48, 6.56, 7.3], [8.01, 9.33, 11.19], [6.74, 9.93, 8.19], [3.56, 5.16, 6.68], [3.09, 9.4, 2.16], [5.11, 5.21, 2.09], [1.76, 1.72, 4.91], [8.16, 5.56, 11.22], [3.54, 6.45, 0.75], [2.59, 5.04, 2.72], [0.24, 7.99, 5.39], [6.59, 7.96, 3.74], [0.17, 8.29, 2.73], [4.67, 2.77, 6.7], [10.19, 7.31, 8.68], [7.73, 6.51, 7.09], [5.89, 0.28, 6.77], [4.44, 4.17, 4.46], [10.28, 8.12, 0.46], [1.1, 4.11, 6.54], [2.82, 0.68, 2.75], [0.02, 1.48, 0.15], [5.74, 2.27, 0.01], [2.08, 4.37, 0.14], [0.92, 10.86, 1.59], [5.53, 11.06, 2.74], [4.22, 6.78, 3.95], [7.77, 9.54, 5.47], [9.76, 9.42, 7.16], [5.55, 8.65, 0.72], [9.86, 3.61, 0.04], [9.66, 1.71, 9.57], [0.4, 3.27, 9.76], [9.54, 5.19, 2.15], [7.58, 0.89, 1.51], [8.21, 0.1, 7.13], [7.08, 7.04, 9.82], [0.74, 8.94, 7.86], [9.75, 11.08, 4.96], [5.62, 2.28, 2.59], [4.54, 9.26, 4.84], [1.49, 8.45, 0.21], [9.31, 7.91, 4.09], [0.76, 6.27, 1.24], [10.29, 9.71, 9.74], [6.87, 2.34, 8.04], [4.43, 1.15, 4.66], [2.85, 2.31, 10.34], [9.91, 10.76, 0.74], [5.72, 7.23, 6.09], [10.44, 1.11, 2.57]], "Si": [[10.9, 7.57, 4.02], [8.81, 4.44, 0.91], [5.67, 1.03, 3.64], [0.34, 7.86, 1.16], [2.9, 0.72, 4.38], [7.96, 8.77, 4.05], [5.24, 7.82, 4.67], [10.65, 2.5, 10.57], [1.95, 3.6, 10.1], [4.08, 5.28, 3.37], [10.61, 8.86, 8.4], [1.29, 8.01, 6.64], [4.71, 4.23, 6.07], [2.17, 5.52, 1.22], [2.1, 5.08, 7.37], [11.06, 0.38, 1.27], [9.62, 9.46, 11.21], [6.64, 2.25, 1.34], [5.5, 1.67, 7.54], [8.98, 10.39, 6.18], [2.52, 10.85, 1.76]], "Zr": [[6.6, 10.26, 1.29], [6.16, 9.12, 9.9], [8.68, 6.09, 8.72], [4.36, 1.06, 10.64], [8.77, 0.41, 3.34], [0.21, 2.9, 5.3], [3.49, 8.7, 0.27], [8.85, 2.33, 7.89]]}}, "density": {"method": "The volume that VASP's r²SCAN+rVV10 gave after the learned potential's quench.", "known_error": "It was 4% from the measured density (root mean square) in 45 oxide glasses and dense films.", "g_per_cm3": 2.75}, "thermal_conductivity": {"method": "Calculated by the harmonic theory of Allen and Feldman, in r²SCAN+rVV10 without spin, by our plane-wave PAW DFT code. That relaxed the cell's atoms again at its volume, to 0.003 eV/Å, and found its force constants by perturbation theory, at 500 eV and Γ. They were interpolated to 4×4×4 wavevectors, with the long-ranged forces of the Born charges. A mode's diffusivity sums its couplings to the others by the heat flux, and we gave that sum's delta function a Gaussian's standard deviation of 1.4 meV, which is four spacings of the lower half of the modes. The modes have Bose–Einstein statistics, and the structure is frozen at every temperature. Anharmonicity, the long free paths of sound waves, any electrons' heat and a film's interfaces are left out.", "known_error": "It usually reads low, and it failed its check on films. For about 55 bulk oxide glasses at room temperature, it gave a median 0.8 of the measured value, and 0.65 to 1.1 for eight in ten. About a quarter of those were measured as diffusivities, which we multiplied by our own heat capacities. For 19 oxide and nitride films the median was 0.8 too, but that range was 0.5 to 1.6, and it predicted the changes between one laboratory's films no better than assuming none. In–Zn and In–Ga–Zn oxides read 0.45 to 0.75, and no oxide of Hf or Zr could be checked. Other temperatures are nearly unchecked, and the cold values can be much lower still, as Si₃N₄'s was at 100 K.", "at_300_k_w_per_m_k": 0.727, "along_x_y_and_z_at_300_k_w_per_m_k": [0.795, 0.663, 0.723], "by_temperature_w_per_m_k": {"100 K": 0.387, "150 K": 0.519, "200 K": 0.611, "250 K": 0.677, "300 K": 0.727, "400 K": 0.797, "500 K": 0.841, "600 K": 0.87}}, "dielectric_response": {"method": "Perturbation theory in r²SCAN+rVV10 by our DFT code, on a shifted 2×2×2 mesh, with the ions' part from the harmonic modes at Γ. One soft mode can dominate that part in a cell.", "known_error": "These weren't themselves checked against measurements. In 356 oxide cells both constants were a median 2% above those of a method in VASP, whose static constant erred by about 25% against measured oxides. That one was 1.6 to 1.8 times too high for five of nine films with much La or Zr, and only 0.4 to 0.6 of the four highest measured constants, those of Nb₂O₅, SrTa₂O₆, LaLuO₃ and a bismuth borate.", "electronic_dielectric_constant": 2.54, "static_dielectric_constant": 5.51, "mean_born_charges_e": {"B": 2.32, "O": -1.79, "Si": 3.4, "Zr": 4.31}}, "run_times": ["r²SCAN+rVV10 relaxation, perturbation theory with a field and Allen–Feldman sums in our DFT code (102 atoms): 496 s on 16 vCPUs (AMD EPYC)."]}